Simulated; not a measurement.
{"formula": "Fe3B7O13F", "space_group": "R3c", "property": "Bader charges", "method": {"name": "r²SCAN+U (U = 2.5 eV on Fe), with Bader's analysis of the density", "program": "our DFT code", "known_error": "In our tests on over 100 crystals, our DFT code's and VASP's mean charges of an element differed by 0.01 e in the median, and by about 0.3 e at most, in perchlorates, where our DFT code's match a calculation with all the electrons."}, "notes": ["A Bader charge is not an oxidation state: in a salt it's usually smaller, and in an alloy it also counts how the atoms share the space.", "Our own script averages the atoms' charges, and gives any maximum of the density on a bond between two like atoms of a non-metal or metalloid to those atoms.", "The remaining notes are on the crystal's structure and ground state.", "In our tests on oxides, the gap in r²SCAN with a U missed measured ones by 0.5 eV on average, and was about as often too wide as too narrow.", "r²SCAN+U can choose the wrong magnetic order, or give one to a crystal that really has none."], "caution": "The crystal's structure or ground state is in some doubt; see the notes after the results.", "structure": {"cell": {"a": 8.563, "c": 21.191}, "sites": [["Fe", "18b", 0.0542, 0.5246, 0], ["B", "6a", 0, 0, 0.1123], ["B", "18b", 0.005, 0.4989, 0.2594], ["B", "18b", 0.0995, 0.204, 0.4808], ["O", "6a", 0, 0, 0.497], ["O", "18b", 0.0256, 0.2272, 0.9229], ["O", "18b", 0.0258, 0.4439, 0.6976], ["O", "18b", 0.0722, 0.3745, 0.1389], ["O", "18b", 0.1609, 0.0027, 0.6149], ["F", "6a", 0, 0, 0.3103]], "relaxed_in": "r²SCAN+U (U = 2.5 eV on Fe)", "starting_structure": "a guess, made by putting other elements into another crystal's structure, and relaxing or resizing it with learned potentials"}, "values": {"mean_charges_e": {"Fe": 1.54, "B": 2.44, "O": -1.6, "F": -0.83}, "mean_basin_volumes_Å3": {"Fe": 12.0, "B": 1.2, "O": 12.4, "F": 15.7}}, "ground_state": {"method": "r²SCAN+U", "program": "our DFT code", "energy_above_hull_meV_per_atom": 0, "magnetic_order": "antiferromagnetic", "kind_of_order_is_decided_in_this_method": false}, "notes_on_the_results": {"notes": ["The remaining notes are on the crystal's structure and ground state.", "The magnetic order is undecided, since the lowest states are too close to rank with confidence."]}, "run_times": {"this_property": ["Our DFT code, r²SCAN+U single point with Bader charges (48 atoms, 108 k-points, spin-polarised): 6.2 min on 16 vCPUs (AMD EPYC)."]}}